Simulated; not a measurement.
{"subject": "Diffusion of one Zr adatom at a close-packed step of Au(100)", "series": ["Adatoms at a close-packed step of Au(100), in which the adatom changes", "Zr adatoms at a close-packed step of metals' fcc (100) faces, in which the substrate's metal changes"], "substrate": "The cell has Au₈₀ and one adatom, in 11.60 × 13.29 Å at 84°, and is 24.1 Å high. It was cut from the fcc crystal (a = 4.101 Å in r²SCAN+rVV10), with close-packed rows along x, and its lowest 40 atoms are held. The slab is the vicinal (9 1 1) face, whose straight steps have no kinks and lie only four or five rows apart. The clean slab was relaxed in each semilocal method, also from one random shake, which found nothing lower by over 0.02 eV. No other reconstruction was tried, whatever the real face does.", "method": {"r²SCAN+rVV10": "Plane-wave PAW in the DFT code, with a cutoff of 450 eV (the middle of a smooth one), 3 × 3 k-points centred on Γ, Gaussian smearing of 0.15 eV extrapolated to zero, and a dipole correction. Sites and saddles were run without spin, unless a test of each found a lower magnetic state. Each site and saddle is converged to 0.03 eV/Å on DFT's own forces, and each saddle's DFT curvature along its path is negative or nearly zero, unless a doubt says otherwise. Forces had an SCF tolerance of 1e-6 eV an atom, which is looser than the default. Each energy had the default, and the program's search for lower electronic states.", "PBEsol": "Converged in the same way at its own lattice constant (-0.4%), with a cutoff of 420 eV. Its points began at r²SCAN+rVV10's, and it had no search of its own for other sites or paths.", "RPBE": "Converged in the same way at its own lattice constant (+2.4%), with a cutoff of 420 eV. r²SCAN+rVV10's points didn't give its barriers, so it had a search of its own, from those paths.", "search": "The learned potential PET-MAD-S v1.6.0 and then PET-OMAD-S v1.0.0, corrected to this case's 26 r²SCAN+rVV10 points, proposed the structures. From 18 unlike places it found 2 sites and traced 3 paths between sites. Exchange with the surface's atoms isn't covered. Every energy here is DFT's, but which sites a saddle joins, and the stability of each point in other directions, rest on that corrected potential.", "left_out": "The energies have no zero-point or thermal part, and no spin–orbit coupling. The cell is neutral, and the surface has no defects but those named."}, "known_errors": ["Against 5 measured barriers along steps, r²SCAN+rVV10's median error is 35% (0.27 eV), and against 10 measured Ehrlich–Schwoebel barriers it is 0.15 eV (120% of their mean size), with 0.68 eV the worst. PBEsol's are 39% and 136%, and RPBE's 30% and 98%. Always guessing the median measured value would err by 18% and 0.05 eV (44%), so both miss our marks. It was noticed afterwards that one measured descent probably counts from a trap at the step's brink. Counted so, r²SCAN+rVV10's median error falls to 0.10 eV (85%), which still misses. Real steps have kinks, at which descent can be easier. On flat faces, mostly of metals, r²SCAN+rVV10's barriers have a median error of 26% against 87 measurements, which misses our mark of 20%.", "Against 26 measured adsorption energies of metal atoms, nearly all on metals, r²SCAN+rVV10's median error is 26% (0.53 eV; always guessing the measured median gives 15%), and it binds too strongly in 21. That misses our mark of 10%.", "A harder search from other starts, begun on another potential, was made for 7 random cases of this sort (1 slower one had not ended, and may do worse). It changed none of 27 barriers by over 0.03 eV, and 1 more had a value in only one of the searches. Rearranged structures are only met by chance, and it met one over 0.1 eV below the usual search's lowest in none of those cases.", "In 4 random cases at steps, one more layer with a finer k-mesh and more vacuum changed barriers by a mean of 0.02 eV (4% of their mean size) and at most 0.05 eV, and adsorption energies by a mean of 0.01 eV (1% or less of their mean size) and at most 0.01 eV. It changed one case's Ehrlich–Schwoebel barriers by more, from +0.09 to -0.06 eV by a hop, and from -0.07 to -0.16 by exchange. Wider terraces weren't tried. "], "meanings": "An adsorption energy is from the clean slab and the free atom, and is negative where the atom binds. The terrace's hop runs along the step, between the first and second rows behind the edge's own. A barrier for descending counts from the lowest site at the brink, or from the terrace's if the brink has none. An Ehrlich–Schwoebel barrier is the descent's saddle less that of the terrace's hop. In an exchange the adatom takes the place of an atom of the edge, and pushes it out to the step's foot. Exchange on the terrace and along the foot isn't covered, though on some (100) faces it is the terrace's easier move.", "doubts": ["Some of these results are doubtful; see the notes after them."], "energies_eV": {"adsorption energy at the step's foot": {"r²SCAN+rVV10": -5.967, "PBEsol": -6.807}, "adsorption energy in the rearranged structure": {"r²SCAN+rVV10": -6.99}}, "not_found": ["r²SCAN+rVV10 has no barrier for hopping on the terrace, as its search found no stable site or no path for that.", "RPBE has no barrier for hopping on the terrace, as its search found no stable site or no path for that.", "RPBE has no barrier for hopping along the step's foot, as the paths that were tried lead down into a rearranged structure.", "r²SCAN+rVV10 has no barrier for descending by a hop, as its search found no stable site or no path for that.", "RPBE has no barrier for descending by a hop, as the paths that were tried lead down into a rearranged structure."], "agreement_between_methods": ["The barrier for hopping along the step's foot spans 0.171 eV among these 2 methods, or 46% of their mean size.", "The adsorption energy at the step's foot spans 0.840 eV among these 2 methods, or 13% of their mean size.", "They agree on the sign of each energy that more than one of them gives."], "rates_per_second": {"about": "At 25, 100, 250 and 400 °C, for crossing one copy of that saddle from the site that its barrier counts from, by transition-state theory with no tunnelling or recrossing. The prefactors haven't been checked against measurements, and an error of 0.1 eV in a barrier changes a rate 49-fold at 25 °C and 5.6-fold at 400 °C.", "hopping along the step's foot": {"prefactor": "6.2e12, 7.8e12, 1.1e13, 1.4e13 (assumed to be kT/h, so these rates may be tenfold off or more)", "r²SCAN+rVV10": "7.8e7, 9.4e8, 1.8e10, 9.5e10", "PBEsol": "1.0e5, 4.6e6, 3.9e8, 5.0e9", "fastest_over_slowest": "7.8e2, 2.0e2, 44, 19"}}, "sites_and_saddles_in_r²SCAN+rVV10": {"site at the step's foot": {"nearest_neighbours_A": "1 Au at 2.66, 1 Au at 2.67, 2 Au at 2.69, 1 Au at 2.80", "distance_beyond_the_edge's_row_A": 2.99, "height_over_the_edge's_row_A": -0.21, "most_displaced_atom_of_the_slab": "Au, by 0.24 Å", "adatom's_Bader_charge_e": 1.76, "adatom's_Hirshfeld_moment_muB": 0.0, "change_in_the_work_function_eV": -0.53, "atoms_around_the_adatom_A": "Zr 0.00 0.00 0.00; Au 1.62 -1.06 -1.83; Au -1.64 -1.04 -1.83; Au 1.56 1.82 -1.21; Au -1.57 1.82 -1.20; Au -0.01 -2.80 -0.18; Au -0.01 0.57 -3.60; Au 2.90 -2.99 -0.23; Au -2.92 -2.99 -0.24"}, "saddle along the step's foot": {"nearest_neighbours_A": "1 Au at 2.57, 1 Au at 2.77, 2 Au at 2.78, 1 Au at 2.82, 1 Au at 2.83", "distance_beyond_the_edge's_row_A": 2.37, "height_over_the_edge's_row_A": 0.19, "most_displaced_atom_of_the_slab": "Au, by 1.18 Å, with its neighbours 1 Au at 2.65, 1 Au at 2.73, 1 Zr at 2.78, 1 Au at 2.78 Å", "adatom's_Bader_charge_e": 1.79, "adatom's_Hirshfeld_moment_muB": 0.0, "change_in_the_work_function_eV": -0.48, "adatom's_rough_share_of_the_motion_along_the_path": 0.19, "atoms_around_the_adatom_A": "Zr 0.00 0.00 0.00; Au -0.01 -0.47 -2.53; Au -0.02 2.33 -1.50; Au 2.64 -0.03 -0.87; Au -2.63 -0.01 -0.91; Au 1.42 -2.42 -0.34; Au -1.44 -2.41 -0.34; Au 2.86 2.49 -1.66; Au -2.90 2.53 -1.64"}, "rearranged structure": {"nearest_neighbours_A": "1 Au at 2.68, 1 Au at 2.80, 1 Au at 2.81, 2 Au at 2.87, 1 Au at 2.90, 1 Au at 2.91, 1 Au at 2.99, 1 Au at 3.01", "distance_beyond_the_edge's_row_A": -5.73, "height_over_the_edge's_row_A": 0.19, "most_displaced_atom_of_the_slab": "Au, by 2.67 Å, with its neighbours 1 Zr at 2.68, 1 Au at 2.75, 1 Au at 2.76, 1 Au at 2.79 Å", "adatom's_Bader_charge_e": 1.91, "adatom's_Hirshfeld_moment_muB": 0.0, "change_in_the_work_function_eV": -0.13, "atoms_around_the_adatom_A": "Zr 0.00 0.00 0.00; Au -1.42 1.20 1.92; Au -0.07 -2.77 -0.41; Au 2.81 0.04 0.04; Au 1.39 1.74 -1.81; Au -1.46 1.73 -1.77; Au -1.48 -1.08 -2.24; Au 1.40 -1.10 -2.30; Au 0.12 2.95 0.47; Au -3.01 -0.07 0.05; Au 2.80 -2.71 -0.40; Au -2.94 -2.80 -0.42; Au 2.93 2.83 0.42; Au -0.03 0.66 -4.07"}}, "clean_surface": {"work_function_eV": {"r²SCAN+rVV10": 5.13, "PBEsol": 5.18, "RPBE": 4.89}}, "free_atom": {"moment_muB": {"r²SCAN+rVV10": 4.0, "PBEsol": 4.0, "RPBE": 2.0}, "note": "Each is that method's lowest state, while the real atom has 2 unpaired electrons (by ASE's table)."}, "notes_on_the_results": {"doubts": ["The search in r²SCAN+rVV10 ended with a site or path that DFT hadn't converged and that might change a barrier.", "In r²SCAN+rVV10 the routes are those of an earlier round of the search. The last round's corrected potential lost one of them, or put its site or top at a point that DFT hadn't converged, within 0.1 eV.", "r²SCAN+rVV10 converged on a lower saddle than the one given, which the search's last paths don't include, so it may have missed a lower route.", "At the top of the barrier for hopping along the step's foot, one of the slab's atoms is 1.2 Å out of its place in r²SCAN+rVV10. So that route isn't the plain hop over a bridge.", "The search met a structure in which the atom has gone beneath the surface, or displaced or reacted with its atoms, and which is 1.02 eV lower in r²SCAN+rVV10. So any barriers are those of a metastable adatom, and the barrier to that structure, which wasn't calculated, may be lower."]}, "run_times": ["r²SCAN+rVV10 relaxation of a bulk metal in the DFT code (1 atoms): 8 s on 8 vCPUs (AMD EPYC).", "r²SCAN+rVV10 relaxation of a clean slab (80 atoms): 1,035 s on 16 vCPUs (AMD EPYC 9755).", "search for sites and paths on the learned potential PET-MAD-S v1.6.0 (81 atoms): 375 s on 8 vCPUs (Intel Xeon).", "r²SCAN+rVV10 single points that steer the search in the DFT code, 4 runs (81 atoms): 11 to 21 s each on one H100.", "search for sites and paths on the learned potential PET-OMAD-S v1.0.0, corrected to the DFT points so far, 5 runs (81 atoms): 84 to 154 s each on 8 vCPUs (AMD EPYC, Intel Xeon).", "r²SCAN+rVV10 points that settle a minimum, and its search for lower states, in the DFT code, 2 runs (81 atoms): 43 to 63 s each on one H100.", "r²SCAN+rVV10 points that settle a saddle, and its search for lower states, in the DFT code, 3 runs (81 atoms): 31 to 73 s each on one H100.", "r²SCAN+rVV10 single point of a clean slab, with the search for lower states, in the DFT code (80 atoms): 721 s on 16 vCPUs (AMD EPYC).", "r²SCAN+rVV10 states of a free atom in the DFT code (1 atoms): 291 s on 8 vCPUs (AMD EPYC).", "PBEsol relaxation of a bulk metal in the DFT code (1 atoms): 7 s on 8 vCPUs (AMD EPYC).", "PBEsol relaxation of a clean slab, 2 runs (80 atoms): 87 to 817 s each on 16 vCPUs (Intel Xeon 6975P-C, Intel Xeon Platinum 8488C).", "PBEsol single point of a clean slab, with the search for lower states, in the DFT code (80 atoms): 424 s on 16 vCPUs (Intel Xeon 6975P-C).", "PBEsol states of a free atom in the DFT code (1 atoms): 100 s on 8 vCPUs (AMD EPYC).", "PBEsol points that settle a minimum, and its search for lower states, in the DFT code (81 atoms): 26 s on one H100.", "PBEsol points that settle a saddle, and its search for lower states, in the DFT code (81 atoms): 31 s on one H100.", "RPBE relaxation of a bulk metal in the DFT code (1 atoms): 7 s on 8 vCPUs (AMD EPYC).", "RPBE relaxation of a clean slab, 2 runs (80 atoms): 122 to 603 s each on 16 vCPUs (AMD EPYC 9755).", "RPBE single point of a clean slab, with the search for lower states, in the DFT code (80 atoms): 672 s on 16 vCPUs (AMD EPYC 9755).", "RPBE states of a free atom in the DFT code (1 atoms): 22 s on 8 vCPUs (AMD EPYC).", "RPBE points that settle a minimum, and its search for lower states, in the DFT code, 2 runs (81 atoms): 27 to 41 s each on one H100.", "RPBE points that settle a saddle, and its search for lower states, in the DFT code (81 atoms): 53 s on one H100.", "search for sites and paths on the learned potential PET-OMat-S v1.0.0, corrected to the DFT points so far, 3 runs (81 atoms): 73 to 478 s each on 8 vCPUs (Intel Xeon).", "RPBE single points that steer the search in the DFT code (81 atoms): 10 s on one H100."]}